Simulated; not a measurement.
{"formula": "C26H32F2S2", "space_group": "P-1", "property": "effective masses", "method": {"name": "r²SCAN+rVV10 without spin–orbit coupling or phonons, as the bare bands' conductivity masses, averaged over each edge's carriers at 300 K", "program": "The DFT code and BoltzTraP2 26.3.1"}, "notes": ["A carrier's mass is the harmonic mean over directions.", "The distance to the next band is the least at one k-point, among the states within 0.1 eV of the edge.", "Values are capped at 50 mₑ. A heavier mass is only rough, and the interpolation's noise can make it far too light.", "Coordinates of k are in the reciprocal axes of the conventional cell.", "The remaining notes are on the crystal's structure and ground state.", "In a crystal of molecules, the gap in r²SCAN+rVV10 was typically 35 to 45% narrower than by G₀W₀ in our tests."], "values": {"electron_mass_mₑ": 3.8, "electron_masses_by_direction_mₑ": {"at 4° from a": 1.6, "at 10° from the normal to the ac plane": 6.6, "normal to the ab plane": "over 50"}, "electron_density_of_states_mass_mₑ": 5.6, "effective_density_of_conduction_states_at_300_K_per_cm3": 3.4e+20, "conduction_bottom_at": "zone-boundary point k = (0.5, 0, 0)", "distance_to_the_next_conduction_band_eV": 1.04, "hole_mass_mₑ": 13, "hole_masses_by_direction_mₑ": {"along a": 4.3, "at 14° from b": "over 50", "at 5° from the normal to the ab plane": "over 50"}, "hole_density_of_states_mass_mₑ": 12, "effective_density_of_valence_states_at_300_K_per_cm3": 1e+21, "valence_top_at": "zone-boundary point k = (0.5, 0, 0.5)", "distance_to_the_next_valence_band_eV": 0.61}, "structure": {"cell": {"a": 4.644, "b": 8.149, "c": 15.025, "alpha": 79.32, "beta": 83.35, "gamma": 77.2}, "sites": [["C", "2i", 0.002, 0.3398, 0.4824], ["C", "2i", 0.0196, 0.2963, 0.2089], ["C", "2i", 0.0576, 0.7609, 0.0387], ["C", "2i", 0.0365, 0.1974, 0.7952], ["C", "2i", 0.0834, 0.2532, 0.0453], ["C", "2i", 0.1357, 0.7139, 0.8732], ["C", "2i", 0.1709, 0.2073, 0.8818], ["C", "2i", 0.1875, 0.4385, 0.4325], ["C", "2i", 0.1953, 0.6024, 0.4467], ["C", "2i", 0.2635, 0.1881, 0.7159], ["C", "2i", 0.3855, 0.7083, 0.3925], ["C", "2i", 0.3663, 0.05, 0.6726], ["C", "2i", 0.4053, 0.3252, 0.6782], ["H", "2i", 0.0137, 0.2146, 0.4657], ["H", "2i", 0.072, 0.9117, 0.1942], ["H", "2i", 0.1377, 0.6887, 0.2204], ["H", "2i", 0.1367, 0.4021, 0.1946], ["H", "2i", 0.1345, 0.6855, 0.7314], ["H", "2i", 0.183, 0.8635, 0.0227], ["H", "2i", 0.1842, 0.1795, 0.2275], ["H", "2i", 0.2203, 0.6431, 0.0588], ["H", "2i", 0.21, 0.3553, 0.0283], ["H", "2i", 0.2468, 0.1354, 0.0647], ["H", "2i", 0.2634, 0.8152, 0.8563], ["H", "2i", 0.2977, 0.5952, 0.8915], ["H", "2i", 0.2967, 0.3096, 0.8673], ["H", "2i", 0.297, 0.9293, 0.6854], ["H", "2i", 0.3331, 0.0891, 0.9011], ["H", "2i", 0.3524, 0.4455, 0.7026], ["S", "2i", 0.3662, 0.9133, 0.4126], ["F", "2i", 0.3719, 0.3697, 0.3662]], "relaxed_in": "r²SCAN+rVV10", "starting_structure": "a measured one from the Crystallography Open Database"}, "ground_state": {"method": "r²SCAN+rVV10", "program": "dft", "energy_above_hull_meV_per_atom": 114, "magnetic_order": "none"}, "notes_on_the_results": {"notes": ["Electrons, whose edge lies at the zone-boundary point k = (0.5, 0, 0): 1.59 mₑ at 4° from a, 6.61 at 10° from the normal to the ac plane and 780 normal to the ab plane, with a harmonic mean of 3.83. Their density-of-states mass, with all bands and valleys, is 5.64 mₑ. At the edge's own wavevector, the next band lies 1.50 eV higher. Among the states within 0.1 eV of the edge, that vertical distance falls to about 1.04 eV.", "The valence band comes within 0.02 eV of its top at the zone-boundary point k = (0.5, 0, 0) too.", "Holes, whose edge lies at the zone-boundary point k = (0.5, 0, 0.5): 4.26 mₑ along a, 360 at 14° from b and 440 at 5° from the normal to the ab plane, with a harmonic mean of 12.5. Their band comes within 0.02 eV of that edge at the zone-boundary point k = (0.5, 0, 0), where the gap counts as direct. Their density-of-states mass, with all bands and valleys, is 12.0 mₑ. At the edge's own wavevector, the next band lies 0.63 eV lower. Among the states within 0.1 eV of the edge, that vertical distance falls to about 0.61 eV.", "The remaining notes are on the crystal's structure and ground state.", "Its volume ends 5% smaller than in the measured structure from which it began. The calculation leaves out thermal and zero-point expansion."], "on_the_method": {"known_error": "We have no test on crystals of molecules or on bands as narrow as its electrons' and holes', whose masses depend strongly on the functional, and whose real carriers often hop as small polarons."}}, "run_times": {"this_property": ["r²SCAN+rVV10 single point with band energies, 6 runs (62 atoms, 24 k-points): from 7 s (bands at 1 k-point) to 51 s (bands at 320 k-points) on 16 vCPUs (AMD EPYC), summing to 2.6 min.", "BoltzTraP2, band interpolation and Boltzmann transport (62 atoms, 2 bands, 363 irreducible k-points): 4 s on 4 vCPUs (AMD EPYC).", "Together these used 42 vCPU-minutes."]}}